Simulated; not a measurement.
{"formula": "Pr2Zn17", "space_group": "R-3m", "property": "Bader charges", "method": {"name": "r²SCAN, with Bader's analysis of the density", "program": "our DFT code", "known_error": "In our tests on ten compounds of lanthanides with 4f in the core, our DFT code's charge on the lanthanide was 0.03 to 0.08 e higher than VASP's, and no other element's differed by more."}, "notes": ["Sites are numbered by element in the order of the structure's list, and are given only where an element's atoms differ by 0.05 e or more.", "A Bader charge is not an oxidation state: in a salt it's usually smaller, and in an alloy it also counts how the atoms share the space.", "Our own script averages the atoms' charges, and gives any maximum of the density on a bond between two like atoms of a non-metal or metalloid to those atoms.", "Electrons between the atoms, as in an electride, count as an atom's unless the density has a maximum there.", "The remaining notes are on the crystal's structure and ground state.", "Pr is calculated as trivalent, with its 4f electrons held in the core, so their moment and levels are left out. Its PAW file is pslibrary's, regenerated with an added f projector that was set by agreement with VASP."], "values": {"mean_charges_e": {"Pr": 1.41, "Zn": -0.17}, "charges_of_unlike_sites_e": {"Zn1": -0.11, "Zn2": -0.13, "Zn3": -0.17, "Zn4": -0.2}, "mean_basin_volumes_Å3": {"Pr": 21.0, "Zn": 15.4}}, "structure": {"cell": {"a": 8.961, "c": 13.114}, "sites": [["Pr", "6c", 0, 0, 0.3358], ["Zn", "6c", 0, 0, 0.098], ["Zn", "9d", 0.5, 0, 0.5], ["Zn", "18f", 0.2906, 0, 0], ["Zn", "18h", 0.1635, 0.8365, 0.4884]], "relaxed_in": "r²SCAN", "starting_structure": "a measured one from the Crystallography Open Database"}, "ground_state": {"method": "r²SCAN", "program": "our DFT code", "energy_above_hull_meV_per_atom": 0, "magnetic_order_without_4f_moments": "none"}, "run_times": {"this_property": ["Our DFT code, r²SCAN single point with Bader charges (19 atoms, 400 k-points): 23 s on 16 vCPUs (AMD EPYC)."]}}